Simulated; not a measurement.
{"formula": "AuScS2", "space_group": "R3m", "property": "electronic permittivity and Born charges", "method": {"name": "HSE06 perturbation theory, with the ions held, on the structure from r²SCAN", "program": "dft", "known_error": "In our tests of HSE06 on 19 crystals without moments, the electronic permittivity was typically 2% from the measured one, and at worst 35% too low."}, "notes": ["The indices and the reflectance, at normal incidence, hold well below the gap and above the vibrations, and the polarisability is by Clausius and Mossotti's relation. A single permittivity is a mean over directions, and the single index and the reflectance follow from the mean electronic permittivity. The principal indices are listed lowest first, and the birefringence is their spread.", "Tensors have x along a and y in the plane of a and b, and a Born tensor is that of the atom at its site's listed position, with a row for each direction of the field. An element's sites are numbered in the structure's order.", "The values leave out spin–orbit coupling."], "caution": "Some of these results are doubtful; see the notes after them.", "structure": {"cell": {"a": 3.737, "c": 20.407}, "sites": [["Au", "3a", 0, 0, 0], ["Sc", "3a", 0, 0, 0.1524], ["S", "3a", 0, 0, 0.4129], ["S", "3a", 0, 0, 0.886]], "relaxed_in": "r²SCAN", "starting_structure": "a guess, made by putting other elements into another crystal's structure, and relaxing or resizing it with learned potentials"}, "values": {"electronic_permittivity": 8.32, "refractive_index": 2.89, "principal_refractive_indices": [2.79, 2.79, 3.067], "birefringence": 0.277, "reflectance_below_the_gap": 0.235, "electronic_polarisability_Å3_per_formula_unit": 13.9, "electronic_permittivity_tensor": [[7.78, 0, 0], [0, 7.78, 0], [0, 0, 9.41]], "born_charges_e": [{"site": "Au", "mean": 1.26, "tensor": [[1.41, 0, 0], [0, 1.41, 0], [0, 0, 0.95]]}, {"site": "Sc", "mean": 3.87, "tensor": [[4.2, 0, 0], [0, 4.2, 0], [0, 0, 3.22]]}, {"site": "S1", "mean": -2.89, "tensor": [[-3.2, 0, 0], [0, -3.2, 0], [0, 0, -2.26]]}, {"site": "S2", "mean": -2.25, "tensor": [[-2.42, 0, 0], [0, -2.42, 0], [0, 0, -1.91]]}]}, "ground_state": {"method": "r²SCAN", "program": "dft", "energy_above_hull_meV_per_atom": 162, "magnetic_order": "none"}, "notes_on_the_results": {"notes": ["Those differ slightly, which adds to the error of any difference between the runs, and can by itself fail a check.", "The field's first k-mesh was too coarse, so HSE06's response is from a finer one.", "Where the gap without exact exchange is narrow or closed, as it is here, HSE06's electronic permittivity can be far off.", "The structure's stability wasn't tested in HSE06. In r²SCAN a vibration at Γ is imaginary, at 78i cm⁻¹.", "The remaining notes are on the crystal's structure and ground state.", "Learned potentials relaxed some other structures of this formula and put them higher, and DFT didn't calculate them, so one may still be lower.", "At its size, the gap in r²SCAN is typically 20 to 40% too narrow, by our tests, and can be under half the real one."]}, "run_times": {"this_property": ["HSE06 single point (4 atoms, 64 k-points): 13 s on 16 vCPUs (Intel Xeon).", "HSE06 DFPT permittivity and Born charges with their ground state (4 atoms, 64 k-points): 3.3 min on 16 vCPUs (Intel Xeon).", "HSE06 DFPT permittivity and Born charges with their ground state (4 atoms, 256 k-points, further k-points of its own for the field's response): 90 s on 16 vCPUs (Intel Xeon).", "Together these used 80 vCPU-minutes."]}}